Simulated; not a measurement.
{"formula": "Co3Ga4", "space_group": "C2/m", "property": "magnetic ground state among collinear orders", "method": {"name": "r²SCAN", "program": "dft", "known_error": "On metals of V to Ni other than oxides and halides in our tests, it told rightly whether a magnet has a net moment or is an antiferromagnet in 82 of 96, made strong magnets' net moments 14% too large on average, and gave moments to 13 of 22 that have no magnetic order. Its competing phases and elements may have used any of our builds. Put on one zero, their energies agreed within 0.13 meV per atom in nine of ten, but about one magnetic run in fifty ended in another state."}, "notes": ["The moments are spins alone, and a site's is that within a sphere whose radius is about 0.4 of its atom's shortest bond.", "A label such as Co1 counts that element's sites, in the structure's order.", "The polarisation is averaged over about 0.1 eV.", "Moments that are too large can reverse the polarisation's sign, as they do in iron.", "r²SCAN puts the magnetic metals Cr, Fe and Co too low in energy beside many of their compounds, so one that has been made can seem unstable, most of all where that element is among its competing phases.", "In our tests r²SCAN made most magnetic metals' net moments too large, a few by over half. A weak moment can be several times too large, and even a large one may not be real."], "caution": "Some of these results are doubtful; see the notes after them.", "values": {"magnetic_order": "ferromagnetic", "kind_of_order_is_decided_in_this_method": true, "net_moment_μB_per_formula_unit": 2.97, "magnetisation_T": 0.38, "site_moments_μB": {"Co1": 1.43, "Co2": 1.23, "Co3": 0.93, "Co4": 1.08, "Ga1": -0.04, "Ga2": -0.04, "Ga3": -0.04}, "spin_polarisation_at_fermi_level_percent": 2, "list_of_orders": [{"order": "parallel spins", "energy_meV_per_magnetic_atom": 0}, {"order": "spins opposed in none of the Co1–Co4 pairs at 2.51 Å, none of the Co2–Co4 pairs at 2.69 Å, none of the Co4–Co4 pairs at 2.71 Å and all of the Co3–Co3 pairs at 2.83 Å", "energy_meV_per_magnetic_atom": 10.0}, {"order": "spins opposed in none of the Co1–Co4 pairs at 2.51 Å, none of the Co2–Co4 pairs at 2.69 Å, all of the Co4–Co4 pairs at 2.71 Å and none of the Co3–Co3 pairs at 2.83 Å", "energy_meV_per_magnetic_atom": 31}]}, "structure": {"cell": {"a": 9.783, "b": 7.566, "c": 7.775, "beta": 106.39}, "sites": [["Co", "2a", 0, 0, 0], ["Co", "4i", 0.2287, 0, 0.6192], ["Co", "4i", 0.5077, 0, 0.3212], ["Co", "8j", 0.1429, 0.1971, 0.8568], ["Ga", "4i", 0.028, 0, 0.3398], ["Ga", "4i", 0.282, 0, 0.0865], ["Ga", "8j", 0.1058, 0.2933, 0.1559], ["Ga", "8j", 0.1488, 0.3122, 0.5642]], "relaxed_in": "r²SCAN", "starting_structure": "a guess, made by putting other elements into another crystal's structure, and relaxing or resizing it with learned potentials"}, "ground_state": {"method": "r²SCAN", "program": "dft", "energy_above_hull_meV_per_atom": 34}, "notes_on_the_results": {"notes": ["By their coarse meshes of k-points, the list's energies can be several meV off.", "This is the lowest state found from 33 collinear starts. The list's distances and energies, per Co, are from rougher runs with fewer k-points, on the structure relaxed from parallel spins. With the two compared states relaxed and with the full k-points, the best other state lies 9.9 meV per Co higher. The list leaves out further states, from +32 up."]}}